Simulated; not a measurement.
{"formula": "RbY(SeO3)Cl2", "space_group": "P-1", "property": "electric field gradients and quadrupole couplings", "method": {"name": "r²SCAN", "program": "dft", "known_error": "In our tests on 74 crystals, 83 quadrupole couplings of various elements lay typically 10% from the measured ones, and within 25% four times in five, though small ones can be far off."}, "notes": ["The gradients are for atoms at rest. Vzz is the tensor's principal value of largest size. A coupling is the size of eQVzz/h, for the isotope's tabulated quadrupole moment Q (Stone, IAEA, INDC(NDS)-0833, 2021). A site's number counts its element's sites in the structure's order.", "The remaining notes are on the crystal's structure and ground state.", "The gap in r²SCAN is typically 20 to 30% too narrow, by our tests."], "values": {"sites": {"Rb": {"Vzz_1e21_V_per_m2": 3.74, "asymmetry": 0.77, "isotope": "87Rb", "quadrupole_coupling_size_MHz": 12.1, "highest_NQR_line_MHz": 6.6}, "Y": {"Vzz_1e21_V_per_m2": 4.96, "asymmetry": 0.55}, "Se": {"Vzz_1e21_V_per_m2": -35.7, "asymmetry": 0.14}, "Cl1": {"Vzz_1e21_V_per_m2": 2.78, "asymmetry": 0.46, "Vzz_axis": "towards a neighbouring Y", "isotope": "35Cl", "quadrupole_coupling_size_MHz": 5.49, "highest_NQR_line_MHz": 2.84}, "Cl2": {"Vzz_1e21_V_per_m2": 3.04, "asymmetry": 0.75, "Vzz_axis": "towards a neighbouring Y", "isotope": "35Cl", "quadrupole_coupling_size_MHz": 6.01, "highest_NQR_line_MHz": 3.28}, "O1": {"Vzz_1e21_V_per_m2": 13.3, "asymmetry": 0.12, "isotope": "17O", "quadrupole_coupling_size_MHz": 8.21, "highest_NQR_line_MHz": 2.46}, "O2": {"Vzz_1e21_V_per_m2": 13.2, "asymmetry": 0.14, "isotope": "17O", "quadrupole_coupling_size_MHz": 8.19, "highest_NQR_line_MHz": 2.45}, "O3": {"Vzz_1e21_V_per_m2": 13.5, "asymmetry": 0.14, "isotope": "17O", "quadrupole_coupling_size_MHz": 8.37, "highest_NQR_line_MHz": 2.5}}}, "structure": {"cell": {"a": 6.585, "b": 6.991, "c": 8.833, "alpha": 80.98, "beta": 74.71, "gamma": 88.88}, "sites": [["Rb", "2i", 0.2349, 0.2188, 0.3847], ["Y", "2i", 0.1399, 0.7529, 0.9804], ["Se", "2i", 0.3689, 0.2601, 0.9117], ["Cl", "2i", 0.1048, 0.6875, 0.2889], ["Cl", "2i", 0.2438, 0.8293, 0.6654], ["O", "2i", 0.1829, 0.0765, 0.985], ["O", "2i", 0.1858, 0.4301, 0.9708], ["O", "2i", 0.4969, 0.7592, 0.9499]], "relaxed_in": "r²SCAN", "starting_structure": "a calculated one from the Materials Cloud three-dimensional crystals database, as copied in the data set Massive Atomic Diversity"}, "ground_state": {"method": "r²SCAN", "program": "dft", "energy_above_hull_meV_per_atom": 0, "magnetic_order": "none"}, "notes_on_the_results": {"notes": ["By Löwdin's projections, Cl1's p orbital along the axis of Vzz holds 1.83 electrons, and the two across it 1.91 each on average; Cl2's p orbital along the axis of Vzz holds 1.84 electrons, and the two across it 1.91 each on average. These counts move charge from anions to cations, so they compare only between sites with like neighbours, and to about 0.03 electron. In our tests an imbalance of under 0.2 electron followed the gradient poorly."]}, "run_times": {"this_property": ["r²SCAN single point with electric field gradients (16 atoms, 120 k-points): 14 s on 16 vCPUs (AMD EPYC).", "r²SCAN single point (16 atoms, 120 k-points): 12 s on 16 vCPUs (AMD EPYC).", "Together these used 6.9 vCPU-minutes."]}}